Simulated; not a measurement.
{"formula": "Ba2Te3", "space_group": "P-1", "property": "effective masses", "method": {"name": "r²SCAN+rVV10 without spin–orbit coupling or phonons, as the bare bands' conductivity masses, averaged over each edge's carriers at 300 K", "program": "The DFT code and BoltzTraP2 26.3.1", "known_error": "In our tests against HSE06 with spin–orbit coupling, r²SCAN's mean masses were 8% off for the electrons of 12 semiconductors and 13% off for the holes of nine, which were mostly too light."}, "notes": ["A carrier's mass is the harmonic mean over directions.", "The distance to the next band is the least at one k-point, among the states within 0.1 eV of the edge.", "Spin–orbit coupling on its heavy atoms can change the masses markedly.", "Coordinates of k are in the reciprocal axes of the conventional cell.", "The remaining notes are on the crystal's structure and ground state.", "Without spin–orbit coupling, a narrow gap in r²SCAN+rVV10 of a compound of Sb, Te, Hg or Tl can be too wide as well as too narrow."], "values": {"electron_mass_mₑ": 0.28, "electron_masses_by_direction_mₑ": {"at 4° from [11−1]": 0.1, "at 11° from [111]": 2.5, "at 12° from [1−10]": 5.2}, "electron_density_of_states_mass_mₑ": 1.2, "effective_density_of_conduction_states_at_300_K_per_cm3": 3.5e+19, "conduction_bottom_at": "zone-boundary point k = (0.5, 0, 0)", "distance_to_the_next_conduction_band_eV": 1.35, "hole_mass_mₑ": 0.77, "hole_masses_by_direction_mₑ": {"at 14° from [1−11]": 0.39, "at 21° from [11−1]": 1.0, "at 7° from [1−1−1]": 3.0}, "hole_density_of_states_mass_mₑ": 1.4, "effective_density_of_valence_states_at_300_K_per_cm3": 4.3e+19, "valence_top_at": "zone-boundary point k = (0.5, 0, 0)", "distance_to_the_next_valence_band_eV": 0.25}, "structure": {"cell": {"a": 5.289, "b": 5.881, "c": 7.133, "alpha": 84.03, "beta": 78.66, "gamma": 73.53}, "sites": [["Ba", "2i", 0.3325, 0.2874, 0.2334], ["Te", "1a", 0, 0, 0], ["Te", "2i", 0.3014, 0.3077, 0.7226]], "relaxed_in": "r²SCAN+rVV10", "starting_structure": "a calculated one from the Alexandria database"}, "ground_state": {"method": "r²SCAN+rVV10", "program": "dft", "energy_above_hull_meV_per_atom": 72, "magnetic_order": "none"}, "run_times": {"this_property": ["r²SCAN+rVV10 single point with band energies, 5 runs (5 atoms, 60 k-points): from 7 s (bands at 136 k-points) to 11 s (bands at 282 k-points) on 16 vCPUs (AMD EPYC), summing to 43 s.", "r²SCAN+rVV10 single point with band energies (5 atoms, 60 k-points, bands at 1 k-point): 9 s on 4 vCPUs (AMD EPYC).", "BoltzTraP2, band interpolation and Boltzmann transport (5 atoms, 3 bands, 656 irreducible k-points): 10 s on 4 vCPUs (AMD EPYC).", "Together these used 13 vCPU-minutes."]}}